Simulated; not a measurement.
{"formula": "CaAg3Rh4O12", "space_group": "Im-3", "property": "relaxed structure and formation energy", "method": {"name": "r²SCAN", "program": "dft", "known_error": "On oxides and halides in our tests, it missed measured formation enthalpies by 0.07 eV per atom and volumes by 1% on average. Its competing phases and elements may have used any of our builds. Put on one zero, their energies agreed within 0.13 meV per atom in nine of ten, but about one magnetic run in fifty ended in another state."}, "notes": ["A learned potential took the relaxation's first steps, and DFT finished it. No distortion of lower symmetry was looked for, except any that an order of spins or orbitals brings, so the crystal may be unstable against one.", "The hull is built from a list of measured and predicted phases of these elements, in the same method. Most of those were relaxed by a learned potential and then loosely by DFT, which in a few left the potential's cell as it was.", "In our tests the cohesive energies of 22 transition metals missed by 0.4 eV per atom on average, and a compound carries its elements' errors in proportion.", "The states at the Fermi level are averaged over about 0.1 eV.", "The formation energy is relative to fcc Ag, fcc Ca, fcc Rh and O₂ molecules.", "Our list of phases has no other structure of this formula, so none was compared.", "Without a U, r²SCAN can turn an insulating oxide or halide with moments into a metal.", "r²SCAN can give a metal moments that are too large, or that the real one lacks, and can choose the wrong order."], "caution": "Some of these results are doubtful; see the notes after them.", "values": {"formation_energy_eV_per_atom": -0.942, "energy_above_hull_meV_per_atom": 24, "cohesive_energy_eV_per_atom": 4.27, "band_gap_eV": 0.0, "states_at_fermi_level_per_eV_per_atom": 0.29, "unenhanced_sommerfeld_coefficient_mJ_per_K2_per_mol_of_atoms": 0.68, "density_g_per_cm3": 7.4, "volume_Å3_per_atom": 10.85, "magnetic_order": "ferromagnetic", "kind_of_order_is_decided_in_this_method": false, "net_moment_μB_per_formula_unit": 0.94, "dimensions_of_bonding": 3, "is_polar": false, "nearest_neighbours_Å": {"Rh–O": 2.01, "Ag–O": 2.03, "Ca–O": 2.6}, "neighbours": {"Ag": "8 O (4 at 2.03 and 4 at 2.91 Å) [AgO₄ square, angles 81 to 99°; 4 more O at 3.33 Å]", "Ca": "12 O at 2.60 Å [CaO₁₂ icosahedron]", "Rh": "6 O at 2.01 Å [RhO₆ octahedron, angles 87 to 93°]", "O": "2 Rh at 2.01 Å, 2 Ag at 2.03 and 2.91 Å and 1 Ca at 2.60 Å"}, "shortest_distances_of_other_pairs_Å": {"Ag–Rh": 3.28, "Ca–Rh": 3.28, "Ag–Ag": 3.79, "Ag–Ca": 3.79, "Rh–Rh": 3.79}, "lowest_mixture_of_other_formulas": [{"formula": "RhO2", "space_group": "P4_2/mnm", "share_of_atoms": 0.579, "formation_energy_eV_per_atom": -0.956, "structure_is_from": "the Materials Project"}, {"formula": "CaAg2O4", "space_group": "I4_1/a", "share_of_atoms": 0.3, "formation_energy_eV_per_atom": -1.112, "structure_is_from": "the Materials Project"}, {"formula": "Ag3O", "space_group": "P-31m", "share_of_atoms": 0.086, "formation_energy_eV_per_atom": -0.128, "structure_is_from": "the Materials Project"}, {"formula": "CaRhO3", "space_group": "Cmcm", "share_of_atoms": 0.036, "formation_energy_eV_per_atom": -1.919, "structure_is_from": "the Materials Project"}], "energy_above_that_mixture_meV_per_atom": 24}, "structure": {"cell": {"a": 7.571}, "sites": [["Ag", "6b", 0, 0.5, 0.5], ["Ca", "2a", 0, 0, 0], ["Rh", "8c", 0.25, 0.25, 0.25], ["O", "24g", 0, 0.1748, 0.2959]], "relaxed_in": "r²SCAN", "before_relaxation": {"source": "a calculated one from the Open Quantum Materials Database", "space_group": "Im-3", "cell": {"a": 7.608}, "sites": [["Ag", "6b", 0, 0.5, 0.5], ["Ca", "2a", 0, 0, 0], ["Rh", "8c", 0.25, 0.25, 0.25], ["O", "24g", 0, 0.1745, 0.293]]}}, "notes_on_the_results": {"notes": ["Through its 8 O, Ag shares edges with 4 Ag, 2 Ca and 8 Rh, and corners with 4 Ca. Through its 12 O, Ca shares faces with 8 Rh, edges with 6 Ag, and corners with 12 Ag. Through its 6 O, Rh shares faces with 2 Ca, edges with 6 Ag, and corners with 6 Rh (Rh–O–Rh 141°).", "The magnetic order is undecided, since the lowest states are too close to rank with confidence."]}, "run_times": {"relaxation_and_ground_state": ["The learned potential PET-MAD, first guess at the structure, which DFT may not use (20 atoms): 12 s on 4 vCPUs (Intel Xeon).", "r²SCAN single point, 6 runs (20 atoms): from 12 s (5×5×5 k-mesh, light settings) to 26 s (8×8×8 k-mesh) on 4 vCPUs, summing to 1.7 min.", "r²SCAN single point, 6 runs (spin-polarised): from 8 s to 39 s (both of those: 20 atoms, 5×5×5 k-mesh, light settings) on 16 vCPUs, summing to 2.1 min.", "r²SCAN relaxation (20 atoms, 6×6×6 k-mesh, spin-polarised, 4 steps): 15 s on 16 vCPUs (Intel Xeon).", "r²SCAN single point with band energies, 2 runs (20 atoms, 8×8×8 k-mesh, spin-polarised): 9 s (bands at 9 k-points) and 22 s (bands at 57 k-points) on 16 vCPUs.", "Together these used 53 vCPU-minutes."]}}